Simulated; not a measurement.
{"formula": "Y8As3PTe4", "space_group": "R-3m", "property": "Bader charges", "method": {"name": "r²SCAN+rVV10, with Bader's analysis of the density", "program": "our DFT code", "known_error": "In our tests on over 100 crystals, our DFT code's and VASP's mean charges of an element differed by 0.01 e in the median, and by about 0.3 e at most, in perchlorates, where our DFT code's match a calculation with all the electrons."}, "notes": ["A Bader charge is not an oxidation state: in a salt it's usually smaller, and in an alloy it also counts how the atoms share the space.", "Our own script averages the atoms' charges, and gives any maximum of the density on a bond between two like atoms of a non-metal or metalloid to those atoms.", "Electrons between the atoms, as in an electride, count as an atom's unless the density has a maximum there.", "The values leave out spin–orbit coupling."], "structure": {"cell": {"a": 8.335, "c": 21.073}, "sites": [["Y", "6c", 0, 0, 0.2395], ["Y", "18h", 0.1639, 0.8361, 0.5718], ["As", "9d", 0.5, 0, 0.5], ["P", "3b", 0, 0, 0.5], ["Te", "3a", 0, 0, 0], ["Te", "9e", 0.5, 0, 0]], "relaxed_in": "r²SCAN+rVV10", "starting_structure": "a calculated one from the Alexandria database"}, "values": {"mean_charges_e": {"Y": 1.74, "As": -2.01, "P": -2.12, "Te": -1.44}, "mean_basin_volumes_Å3": {"Y": 16.2, "As": 33.8, "P": 32.1, "Te": 39.8}}, "ground_state": {"method": "r²SCAN+rVV10", "program": "our DFT code", "energy_above_hull_meV_per_atom": 14, "magnetic_order": "none"}, "run_times": {"this_property": ["Our DFT code, r²SCAN+rVV10 single point with Bader charges (16 atoms, 8×8×8 k-mesh): 31 s on 16 vCPUs (AMD EPYC)."]}}